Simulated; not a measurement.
{"formula": "NaScS2", "space_group": "R-3m", "property": "lattice thermal conductivity", "of": {"temperature_K": 300}, "method": {"name": "the phonons' Boltzmann equation with three-phonon, four-phonon and isotope scattering, and wave-like tunnelling between branches, on forces from r²SCAN", "program": "The DFT code, phono3py 4.13 and FourPhonon 1.3, with our own scripts for the force constants", "known_error": "In our test of r²SCAN near 300 K on 44 crystals that are bonded in three dimensions, it lay typically 13% above single crystals' measured values and 50% above polycrystals', and one in ten was off by a factor of 2."}, "notes": ["The crystal is taken as perfectly ordered, and any mixing of its elements on one kind of site, as in a solid solution, would usually lower the conductivity, and greatly if their masses differ widely.", "The conductivity is a mean over directions, for the perfect lattice as it is at 0 K, whether or not that survives to this temperature.", "The force constants were fitted to the forces in 108 randomly displaced supercells, with Born charges found by perturbation theory with r²SCAN.", "The strongest bonds set the cubic forces' share, which says little of a loosely held atom.", "The carriers' medians are weighted by the heat that each mode carries, and that of the free path needn't be the product of the other two. These medians follow whichever modes still carry the heat, so more scattering can raise them.", "The carriers' speed along a direction is only its part that way, and the figures that name no direction are of the mean.", "Branches are counted from the lowest at each wavevector.", "The phonons' mesh has 3,969 wavevectors, and a listed mode's share of the heat is that of all its equivalent wavevectors together. The modes nearest Γ also stand for the longer waves that the mesh misses, so their shares, and those of the lowest frequencies, depend on the mesh.", "Tunnelling between branches is in the conductivity, and is left out of the shares of the heat and of the medians.", "The grains' walls are taken to scatter every phonon. The values by axis within one grain include tunnelling.", "Wavevectors q are in the reciprocal axes of the conventional cell.", "The remaining notes are on the crystal's structure and ground state.", "The gap in r²SCAN is typically 20 to 30% too narrow, by our tests."], "structure": {"cell": {"a": 3.76, "c": 19.697}, "sites": [["Na", "3a", 0, 0, 0], ["Sc", "3b", 0, 0, 0.5], ["S", "6c", 0, 0, 0.2391]], "relaxed_in": "r²SCAN", "starting_structure": "a calculated one from the Materials Project"}, "values": {"conductivity_W_per_m_K": 6.5, "conductivity_by_axis_W_per_m_K": {"a": 8.1, "b": 8.1, "c": 3.2}, "isotopically_pure_conductivity_W_per_m_K": 6.5, "conductivity_in_100_nm_grains_W_per_m_K": 5.2, "conductivity_by_axis_within_one_100_nm_grain_W_per_m_K": {"a": 6.7, "b": 6.7, "c": 2.3}, "frequency_below_which_heat_is_carried_in_100_nm_grains_cm-1": {"50%": 121, "90%": 267}, "percent_of_heat_by_the_lowest_three_branches_in_100_nm_grains": 68, "lattice_thermal_diffusivity_mm2_per_s": 3.4, "isochoric_heat_capacity_MJ_per_m3_K": 1.88, "heat_carriers": {"median_free_path_nm": 13, "median_speed_km_per_s": 2.9, "median_lifetime_ps": 4.6, "percent_of_heat_capacity_that_carries_half_the_heat": 5.4}, "heat_carriers_along_the_best_direction": {"median_speed_km_per_s": 2.2, "median_lifetime_ps": 4.3, "percent_of_heat_capacity_that_carries_half_the_heat": 3.6}, "heat_carriers_along_the_worst_direction": {"median_speed_km_per_s": 1.9, "median_lifetime_ps": 5.6, "percent_of_heat_capacity_that_carries_half_the_heat": 0.89}, "frequency_below_which_heat_is_carried_cm-1": {"50%": 112, "90%": 254}, "percent_of_heat_by_frequency_cm-1": {"0 to 50": 18, "50 to 100": 24, "100 to 150": 31, "150 to 200": 11, "200 to 250": 5, "250 to 300": 7, "over 300": 4}, "percent_of_heat_by_branch": {"1": 26, "2": 24, "3": 22, "4": 3, "5": 7, "6": 3, "7 to 12": 14}, "modes_that_carry_the_most_heat": [{"branch": 3, "at": "q = (1/21, 0, 0)", "equivalent_wavevectors": 6, "frequency_cm-1": 34, "speed_km_per_s": 6.9, "lifetime_ps": 27, "percent_of_heat": 2.6}, {"branch": 2, "at": "q = (1/21, 0, 1/3)", "equivalent_wavevectors": 6, "frequency_cm-1": 28, "speed_km_per_s": 3.7, "lifetime_ps": 74, "percent_of_heat": 2.1}, {"branch": 1, "at": "q = (0, 1/21, 1/3)", "equivalent_wavevectors": 6, "frequency_cm-1": 28, "speed_km_per_s": 3.7, "lifetime_ps": 61, "percent_of_heat": 1.8}, {"branch": 3, "at": "q = (0, 0, 1/3)", "equivalent_wavevectors": 2, "frequency_cm-1": 32, "speed_km_per_s": 5.6, "lifetime_ps": 58, "percent_of_heat": 1.7}, {"branch": 2, "at": "q = (1/21, 0, 0)", "equivalent_wavevectors": 6, "frequency_cm-1": 20, "speed_km_per_s": 4.2, "lifetime_ps": 39, "percent_of_heat": 1.4}, {"branch": 2, "at": "q = (2/21, 0, 1/3)", "equivalent_wavevectors": 6, "frequency_cm-1": 41, "speed_km_per_s": 3.6, "lifetime_ps": 48, "percent_of_heat": 0.9}, {"branch": 1, "at": "q = (1/21, 0, 1/3)", "equivalent_wavevectors": 6, "frequency_cm-1": 26, "speed_km_per_s": 3.4, "lifetime_ps": 39, "percent_of_heat": 0.9}, {"branch": 3, "at": "q = (1/21, 1/21, 0)", "equivalent_wavevectors": 6, "frequency_cm-1": 58, "speed_km_per_s": 6.6, "lifetime_ps": 12, "percent_of_heat": 0.8}], "heat_capacity_weighted_anharmonic_linewidth_percent_of_frequency": 1.4, "cubic_forces_at_classical_thermal_displacements_percent_of_harmonic": 19, "four_phonon_percent_of_heat_carrying_phonons_scattering": 15, "tunnelling_percent_of_conductivity": 2}, "ground_state": {"method": "r²SCAN", "program": "dft", "energy_above_hull_meV_per_atom": 0, "magnetic_order": "none"}, "notes_on_the_results": {"notes": ["The conductivity would be 25% higher without four-phonon scattering, and 3% lower in the relaxation-time approximation.", "Our own correction for the longest sound waves, which phono3py's mesh samples poorly, gives 5% of the conductivity.", "By the fitted force constants, the lowest optical mode at Γ is 145 cm⁻¹, moving the atoms mostly perpendicular to c, with 78% of its kinetic energy on Na and 20% on Sc; and the lowest mode of the waves that double the cell, at q = (0, 0, 3/2), is 65 cm⁻¹, moving the atoms mostly perpendicular to c, with 51% of its kinetic energy on S and 49% on Sc. A mode can be low because its atoms are heavy, so these shares needn't show which atom is held most loosely.", "A separate calculation of its harmonic spectrum, by frozen waves, found no imaginary mode at its own wavevectors."]}, "run_times": {"this_property": ["Drawing of randomly displaced supercells: 1 s on 4 vCPUs (AMD EPYC).", "r²SCAN single point, 14 runs: from 6 s (32 atoms, 18 k-points) to 15 s (32 atoms, 24 k-points) on 16 vCPUs, summing to 2.3 min.", "r²SCAN single point, 98 runs: from 5 s (16 atoms, 20 k-points) to 38 s (32 atoms, 2×2×2 k-mesh) on 4 vCPUs, summing to 23 min.", "r²SCAN DFPT permittivity and Born charges with their ground state (4 atoms, 196 k-points, further k-points of its own for the field's response): 8 s on 4 vCPUs (Intel Xeon 6975P-C).", "phono3py and FourPhonon, phonon Boltzmann transport with three-phonon scattering and randomly sampled four-phonon processes, after a fit of force constants to given forces (4 atoms, 3,969 three-phonon q-points): 3.3 min on 16 vCPUs (Intel Xeon).", "Together these used 3.0 vCPU-hours."]}}